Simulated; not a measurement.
{"formula": "HgCd4S5", "space_group": "R3m", "property": "surface energy and band edges", "of": {"face": "(1 1 -2 0)", "termination": "HgCd4S5, with HgCd4S5 at 2.07 Å beneath it as cut"}, "method": {"name": "r²SCAN+rVV10 on a slab, with HSE06 for the band edges that are marked so", "program": "dft", "known_error": "In our tests on ten faces, ionisation energies were on average 0.4 eV off in HSE06 and 0.8 in r²SCAN, and up to 1.1 and 1.7 too low (MgO), and seven faces' affinities 0.3 and 0.4 eV off on average, and up to 0.9 and 1.2; the surface energy is untested."}, "notes": ["The cut breaks 6.6 Cd–S (2.53 to 2.54 Å) and 1.6 Hg–S (2.55 Å) bonds per nm², for the two new faces together.", "The slab is bare and stoichiometric. A learned potential (PET-OMat) chose its cut and starting positions, from which r²SCAN+rVV10 relaxed it, with its middle held. A reconstruction may have been missed.", "The values leave out spin–orbit coupling.", "The remaining notes are on the crystal's structure and ground state.", "Without spin–orbit coupling, a narrow gap in r²SCAN+rVV10 of a compound of Sb, Te, Hg or Tl can be too wide as well as too narrow."], "values": {"surface_energy_J_per_m2": 0.54, "ionisation_energy_eV": 6.07, "electron_affinity_eV": 5.15, "ionisation_energy_hse06_eV": 6.41, "electron_affinity_hse06_eV": 4.87, "gap_at_face_eV": 0.92, "tensile_surface_stress_averaged_over_directions_N_per_m": 0.2, "outer_atoms_move_out_from_slab_middle_A": {"Hg": -0.49, "S": {"least": 0.14, "greatest": 0.26}, "Cd": -0.47}}, "structure": {"cell": {"a": 4.144, "c": 50.699}, "sites": [["Hg", "3a", 0, 0, 0], ["Cd", "3a", 0, 0, 0.1997], ["Cd", "3a", 0, 0, 0.3999], ["Cd", "3a", 0, 0, 0.5995], ["Cd", "3a", 0, 0, 0.7999], ["S", "3a", 0, 0, 0.0503], ["S", "3a", 0, 0, 0.2497], ["S", "3a", 0, 0, 0.45], ["S", "3a", 0, 0, 0.6494], ["S", "3a", 0, 0, 0.8499]], "relaxed_in": "r²SCAN+rVV10", "starting_structure": "a calculated one from the Alexandria database", "slab": {"atoms": 80, "thickness_A": 16.6, "surface_cell": {"a": 7.18, "b": 17.07, "gamma": 81.9}}}, "ground_state": {"method": "r²SCAN+rVV10", "program": "dft", "energy_above_hull_meV_per_atom": 12, "magnetic_order": "none"}, "run_times": {"this_property": ["The learned potential PET-OMat, first guess at the structure, which DFT may not use (10 atoms): 9 s on 4 vCPUs (AMD EPYC).", "The learned potential PET-OMat, screening and relaxations of candidate slabs, 4 runs (at most 128 atoms): from 59 s (1 face) to 5.3 min (14 faces) on 16 vCPUs (AMD EPYC), summing to 11 min.", "r²SCAN+rVV10 relaxation in a fixed cell, 4 runs (cell with vacuum): from 54 s (50 atoms, 8 k-points, 5 steps) to 2.3 min (80 atoms, 6 k-points, 4 steps) on 16 vCPUs (AMD EPYC), summing to 6.0 min.", "r²SCAN+rVV10 single point, 4 runs: from 27 s (10 atoms, 136 k-points) to 3.1 min (50 atoms, 8 k-points, cell with vacuum) on 4 vCPUs, summing to 4.7 min.", "r²SCAN+rVV10 single point, 18 runs: from 17 s (10 atoms, 119 k-points) to 9.6 min (100 atoms, 28 k-points, cell with vacuum) on 16 vCPUs, summing to 37 min.", "r²SCAN+rVV10 single point (80 atoms, 7 k-points, cell with vacuum): 5 s on one H100 GPU.", "r²SCAN+rVV10 single point with band energies (80 atoms, 8 k-points, bands at 17 k-points, cell with vacuum): 9 s on one H100 GPU.", "r²SCAN+rVV10 single point with band energies (10 atoms, 100 k-points, bands at 1 k-point): 15 s on 4 vCPUs (Intel Xeon 6975P-C).", "r²SCAN+rVV10 single point with band energies (80 atoms, 7 k-points, bands at 15 k-points, cell with vacuum): 3.6 min on 16 vCPUs (AMD EPYC).", "HSE06 single point (10 atoms, 100 k-points): 22 s on 16 vCPUs (AMD EPYC).", "HSE06 single point, 2 runs (50 atoms, cell with vacuum): 13 min (3 k-points) and 52 min (4 k-points) on 16 vCPUs (AMD EPYC).", "Together these used 33 vCPU-hours and 14 s of an H100.", "These runs were for 6 cuts of its faces together."]}}